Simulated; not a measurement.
{"formula": "AgInSe2", "space_group": "R-3m", "property": "band gap", "method": {"name": "HSE06, without phonons or spin–orbit coupling, but for the values that name the coupling", "program": "dft", "known_error": "In our tests on 80 compounds of Cu or Ag, HSE06 missed the measured gap by 0.35 eV on average, and was usually too narrow."}, "notes": ["HSE06's band edges were sought on its k-mesh, at points where the ground state's bands lie at or near their edges, and where its own levels pointed to a narrower gap. So a place that symmetry doesn't fix is usually taken from those bands, and is only rough.", "The change that spin–orbit coupling makes to the gap is from HSE06 made self-consistent with it.", "Coordinates of k are in the reciprocal axes of the conventional cell.", "The remaining notes are on the crystal's structure and ground state.", "A real form can lie above another if it is made at high pressure or temperature. DFT can also misrank two forms, as r²SCAN puts rutile above anatase, and hcp Co above bcc.", "r²SCAN puts Cu's and Ag's filled d levels too high, so such a compound's gap is typically 0.6 to 1.1 eV too narrow, and can close."], "caution": "Some of these results are doubtful; see the notes after them.", "structure": {"cell": {"a": 3.964, "c": 19.891}, "sites": [["Ag", "3a", 0, 0, 0], ["In", "3b", 0, 0, 0.5], ["Se", "6c", 0, 0, 0.2464]], "relaxed_in": "r²SCAN", "starting_structure": "a calculated one from the Materials Project"}, "values": {"band_gap_eV": 0.14, "gap_type": "indirect", "valence_top_at": "near k = (0.19, 0.23, 0.08)", "conduction_bottom_at": "near k = (0, 0.47, 1.14)", "least_direct_gap_eV": 0.27, "least_direct_gap_at": "near k = (0, 0.47, 1.14)", "band_gap_with_spin_orbit_eV": 0.15, "conduction_bottom_with_spin_orbit_at": "near k = (0, 0.47, 1.22)", "least_direct_gap_with_spin_orbit_eV": 0.22}, "measured": ["Measured on AgInSe2 (chalcopyrite, I-42d): band gap 1.24 eV (direct).", "Measured on AgInSe2 (I-42d): band gap 1.2 eV.", "Measured on AgInSe2 (chalcopyrite, I-42d): band gap 1.24 eV.", "Measured on AgInSe2 (I-42d): band gap 1.19 eV (optical transmission edge).", "Measured on AgInSe2 (I-42d): band gap 1.2 eV (powder, optical band gap).", "Measured on AgInSe2 (chalcopyrite, I-42d): band gap 1.23 eV."], "ground_state": {"method": "r²SCAN", "program": "dft", "energy_above_hull_meV_per_atom": 66, "band_gap_eV": 0.0, "magnetic_order": "none"}, "notes_on_the_results": {"notes": ["In so narrow a gap the coupling may have inverted the bands, which this calculation doesn't check.", "The remaining notes are on the crystal's structure and ground state.", "The crystal lies 66 meV per atom above another structure of this formula, a measured one (COD 1509409) in space group I-42d."]}, "run_times": {"this_property": ["HSE06 single point with band energies, 5 runs (4 atoms, 196 k-points): from 43 s (bands at 5 k-points) to 2.5 min (bands at 11 k-points) on 16 vCPUs, summing to 7.3 min.", "HSE06 single point (4 atoms, 196 k-points): 16 s on 16 vCPUs (AMD EPYC).", "r²SCAN+SOC single point with band energies (4 atoms, 338 k-points, with a search for the band edges): 31 s on 16 vCPUs (AMD EPYC).", "HSE06+SOC single point with band energies, 3 runs (4 atoms, 196 k-points): from 3.4 min (bands at 3 k-points) to 9.8 min (bands at 11 k-points) on 16 vCPUs (Intel Xeon), summing to 19 min.", "Together these used 7.3 vCPU-hours."]}}